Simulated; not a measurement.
{"formula": "ScHfMn4", "space_group": "F-43m", "property": "optical response and colour of a metal", "method": {"name": "r²SCAN", "program": "dft", "known_error": "In our tests on 21 metals, its reflectance near 633 nm missed the measured one by 4 percentage points in the median, but by 19 to 28 in copper, TiN and AuAl₂, and in an earlier test by 38 in VN."}, "notes": ["The spectrum is that of independent particles, without local fields or spin–orbit coupling. The free electrons' damping isn't calculated, but taken as 0.1 eV. The transitions between bands are smeared by 0.1 eV, and their lifetimes, which would smooth peaks and dips, are left out.", "A reflectance is a flat surface's at normal incidence, and the colour is that of its mirror reflection in daylight. They and ε are means over polarisations. The film is free-standing and has that mean ε, and the sunlight is AM1.5G. The sphere is far smaller than the wavelength, and a value for a range is a mean over photon energy.", "These are the figures of the magnetic order that is given, and can change much with that order. The plasma energy and colour can be far off if the moments are false. Its magnetic order, with its orbitals, has less symmetry than the structure, and so adds to any difference between polarisations. Domains, or warmth, would average that part out.", "The lowest plasmon is taken as the first energy at which ε₁ rises through zero with an ε₂ under 2, or under 5 if that zero is sharp. The strongest peak of energy loss can lie far higher. Over 8 eV ε₁ often grazes zero, so the plasmon can be many eV wide, and another zero could have counted. Its energy hasn't been tested against measurement.", "The remaining notes are on the crystal's structure and ground state.", "r²SCAN can give a metal moments that are too large, or that the real one lacks, and can choose the wrong order.", "r²SCAN's large moments on Mn made several metals' volumes over 5% too large in our tests."], "caution": "The crystal's structure or ground state is in some doubt; see the notes after the results.", "structure": {"cell": {"a": 7.271}, "sites": [["Sc", "4a", 0, 0, 0], ["Hf", "4c", 0.25, 0.25, 0.25], ["Mn", "16e", 0.6249, 0.6249, 0.6249]], "relaxed_in": "r²SCAN", "starting_structure": "a calculated one from the Alexandria database"}, "values": {"unscreened_plasma_energy_of_free_electrons_eV": 2.96, "polarisation_of_plasmon_and_onset": "in the direction in which the crystal conducts best", "lowest_plasmon_eV": 15.3, "interband_onset_eV": null, "reflectance_percent": {"450 nm": 50, "550 nm": 52, "633 nm": 57, "650 nm": 58}, "permittivity_at_633_nm": {"ε1": -2.1, "ε2": 22}, "interband_ε2": {"0.5 eV": 35, "0.75 eV": 37, "1 eV": 44, "1.25 eV": 39, "1.5 eV": 32, "2 eV": 21, "3 eV": 16, "5 eV": 8.5}, "plasmonic_quality_−ε1/ε2_at_633_nm": 0.1, "colour_CIELAB": {"L*": 78, "a*": 4, "b*": 2, "C*": 4}, "sunlight_absorbed_by_an_opaque_piece_percent": 43, "daylight_through_a_10_nm_film_percent": 24, "width_of_hyperbolic_range_eV": null, "absorption_of_a_small_sphere_in_water_um2_per_um3": {"400 to 700 nm": 14, "700 to 1350 nm": 4.0}, "mean_interband_ε2_from_800_to_2500_nm": 38}, "ground_state": {"method": "r²SCAN", "program": "dft", "energy_above_hull_meV_per_atom": 38, "magnetic_order": "antiferromagnetic"}, "notes_on_the_results": {"notes": ["The free electrons' plasma energy is 2.96 eV (3.1 at 45° from b, 3.1 at 45° from c and 2.6 along a). The plasmon is given for light polarised in the direction in which the crystal conducts best. That polarisation's ε₁ first rises through zero at 0.40 eV, but with an ε₂ of 49 that is too damped to count as a plasmon. The lowest zero that is sharp, or has little loss, is the plasmon at 15.30 eV.", "Up to 8 eV, the mean ε₂ of the transitions between bands has a local peak of 44 at 1.1 eV. For light polarised in the direction in which the crystal conducts best, the ε₂ of the transitions between bands is already over 1 at 0.3 eV, the lowest energy that is looked at, so no onset is given. A clear window, in which it stays under 1 just above the plasmon, is looked for only where the plasmon lies under 5 eV.", "The absorption of a small sphere of it in water has no strong, clear peak between 0.5 and 5 eV, but rises to 63 μm² per μm³ by 5 eV. The sphere's plasmon needs ε₁ near −3.5 and a small ε₂.", "From 2.22 eV to 2.91 eV, ε₁ is negative for one polarisation and positive for another, and that is the widest of several such stretches. But to count as hyperbolic it has to be larger in size than ε₂ in both, and no such range is 0.05 eV wide. Within that stretch it comes nearest at 2.60 eV, where ε is −1.6 + 17i at 45° from c and 4.3 + 14i along a.", "The order of its spins splits polarisations that the structure makes alike, so its contrast between polarisations and any hyperbolic range may owe something to that order, and aren't given as values.", "The remaining notes are on the crystal's structure and ground state.", "In its magnetic order, a distortion strains the crystal by up to 2.7%, which is averaged out in the structure that is given."]}, "run_times": {"this_property": ["r²SCAN single point with independent-particle optics (6 atoms, 1,024 k-points, 109 bands, k·p interpolation between the k-points, spin-polarised): 90 s on 16 vCPUs (AMD EPYC)."]}}